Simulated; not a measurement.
{"formula": "BaWO4", "space_group": "P2_1/c", "property": "Seebeck coefficient against doping and temperature", "of": {"carriers": "electrons"}, "method": {"name": "Boltzmann equation at a constant relaxation time, on HSE06's bands with spin–orbit coupling, as our own script fitted them to its levels and r²SCAN's", "program": "The DFT code and BoltzTraP2 26.3.1", "known_error": "In our only tests with gaps over 1 eV in r²SCAN, on three oxides and TiCoSb, whose gaps reach 2.2 eV, it fell short of all 14 measured coefficients, typically by a third. Our checks add no k-points between the lines that a note describes, so a value can occasionally be off by several times what they show, above all where many bands cross near an edge, as in a supercell."}, "notes": ["Each mass is that of one parabolic band with as many electrons and the same conductivity or Seebeck coefficient.", "The values without an axis are for grains of all orientations side by side. In so low a symmetry the axes are the conductivity's principal ones, which are found anew at each doping and temperature.", "While one sign of carrier conducts, the coefficient depends on how the relaxation time changes with energy, and not on its length. The second set of values has scattering in proportion to the density of states, which in doped crystals missed measurements by more, nearly always falling short, and sometimes had the wrong sign.", "The highest power factor is sought among the dopings of 10¹⁷ to 10²¹ per cm³ that give the coefficient the carriers' own sign, and leave the Fermi level within 0.5 eV of the gap.", "Doping only moves the Fermi level in the static crystal's bands, which is crude at 10²¹ per cm³. Phonon drag and polarons are left out, and whether the crystal can be so doped or so heated isn't calculated.", "The remaining notes are on the crystal's structure and ground state.", "A real form can lie above another if it is made at high pressure or temperature. DFT can also misrank two forms, as r²SCAN puts rutile above anatase, and hcp Co above bcc.", "In a wide-gap oxide of Ti, V, Nb, Ta, Mo or W, the gap in r²SCAN is typically 0 to 15% below the measured edge of absorption, by our tests."], "caution": "Some of these results are doubtful; see the notes after them.", "values": {"net_doping_per_cm3": [1e+18, 1e+19, 1e+20, 1e+21], "seebeck_coefficient_microvolt_per_K": {"300 K": [-682, -484, -286, -88], "600 K": [-728, -529, -330, -127], "900 K": [-757, -559, -360, -160]}, "seebeck_coefficient_with_scattering_by_density_of_states_microvolt_per_K": {"300 K": [-650, -452, -255, -61], "600 K": [-709, -511, -312, -112], "900 K": [-744, -546, -347, -148]}, "seebeck_coefficient_by_axis_microvolt_per_K": {"best conducting": {"300 K": [-688, -489, -291, -89], "600 K": [-726, -527, -328, -122], "900 K": [-752, -554, -355, -152]}, "second": {"300 K": [-681, -483, -284, -88], "600 K": [-729, -531, -332, -130], "900 K": [-760, -562, -363, -163]}, "third": {"300 K": [null, null, null, null], "600 K": [null, null, null, null], "900 K": [null, null, null, null]}}, "conductivity_over_relaxation_time_1e18_per_ohm_m_s": {"300 K": [0.0047, 0.047, 0.45, 3.5], "600 K": [0.0027, 0.027, 0.27, 2.1], "900 K": [0.0018, 0.018, 0.17, 1.5]}, "conductivity_over_relaxation_time_by_axis_1e18_per_ohm_m_s": {"best conducting": {"300 K": [0.007, 0.07, 0.69, 5.6], "600 K": [0.0042, 0.041, 0.41, 3.2], "900 K": [0.0027, 0.027, 0.26, 2.2]}, "second": {"300 K": [0.006, 0.06, 0.59, 4.5], "600 K": [0.0035, 0.035, 0.34, 2.8], "900 K": [0.0023, 0.023, 0.23, 1.9]}, "third": {"300 K": [null, null, null, null], "600 K": [null, null, null, null], "900 K": [null, null, null, null]}}, "fermi_level_above_the_conduction_band_bottom_eV": {"300 K": [-0.15, -0.09, -0.03, 0.05], "600 K": [-0.36, -0.24, -0.12, 0.01], "900 K": [-0.59, -0.41, -0.23, -0.03]}, "conductivity_mass_in_electron_masses": {"300 K": [6.0, 6.1, 6.2, 8.0], "600 K": [10, 10, 11, 13], "900 K": [16, 16, 16, 19]}, "seebeck_mass_in_electron_masses": {"300 K": [4.3, 4.3, 4.2, 3.1], "600 K": [3.1, 3.1, 3.0, 2.4], "900 K": [2.6, 2.6, 2.5, 2.2]}, "highest_power_factor_over_relaxation_time_1e10_W_per_m_K2_s": {"300 K": 4.8, "600 K": 4.3, "900 K": 4.0}, "doping_at_that_power_factor_per_cm3": {"300 K": 3e+20, "600 K": 4e+20, "900 K": 6e+20}, "seebeck_coefficient_at_that_power_factor_microvolt_per_K": {"300 K": -188, "600 K": -199, "900 K": -200}, "gap_of_these_bands_eV": 5.11}, "structure": {"cell": {"a": 7.513, "b": 7.168, "c": 14.758, "beta": 116.23}, "sites": [["Ba", "4e", -0.0002, 0.1539, 0.1574], ["Ba", "4e", 0.4969, 0.5633, 0.8536], ["W", "4e", 0.0112, 0.1563, 0.4186], ["W", "4e", 0.4269, 0.5546, 0.5838], ["O", "4e", 0.1237, 0.0736, 0.5746], ["O", "4e", 0.1437, 0.7515, 0.7056], ["O", "4e", 0.1606, 0.1358, 0.974], ["O", "4e", 0.1779, 0.0232, 0.3875], ["O", "4e", 0.2235, 0.7264, 0.5465], ["O", "4e", 0.3797, 0.0856, 0.1718], ["O", "4e", 0.374, 0.1885, 0.83], ["O", "4e", 0.4223, 0.635, 0.4464]], "relaxed_in": "r²SCAN", "starting_structure": "a calculated one from the Materials Project"}, "ground_state": {"method": "r²SCAN", "program": "dft", "energy_above_hull_meV_per_atom": 35, "magnetic_order": "none"}, "notes_on_the_results": {"notes": ["The electrons are so heavy that they may hop rather than move in bands, which the calculation assumes.", "The bands are r²SCAN's, corrected by a fit to HSE06's own levels at 31 k-points. Near the edges the fit misses a point that is left out of it by about 2 meV, on average.", "The bands have a gap of 5.11 eV, against a gap of 4.06 eV in r²SCAN with spin–orbit coupling.", "The sums count the calculated bands' states within 1.2 eV of the band edges, with BoltzTraP2's limit on the Fermi function's argument (fd._FD_XMAX) set to 60. For the second set, our script finds the mean squared velocity at each energy in bins of 0.005 meV, on up to eight randomly shifted k-meshes.", "BoltzTraP2 interpolated the bands from 271 k-points that symmetry leaves distinct, and misses further points near the edges by about 2 meV. The crystal's lattice planes lie up to 13.2 Å apart, so each k-point near a band edge was put on a line of 16 across the zone, at right angles to those planes. As a check, the sums were repeated with lines of half as many, and with a Fourier series that is smoother from one line to the next, each time with other random shifts. That changes the given tables of Seebeck coefficients and conductivities by 2% or less, with a coefficient's size taken as at least 86 μV/K and at most 500. Any that it changes by over 5%, or doesn't give, is null, as is an axis's coefficient wherever its conductivity is. So is any mass or power factor that rests on one, or itself changes by over 10%, or whose best doping isn't settled.", "The remaining notes are on the crystal's structure and ground state.", "The crystal lies 35 meV per atom above another structure of this formula, one from the Materials Project in space group I4_1/a."]}, "run_times": {"this_property": ["r²SCAN+SOC single point with band energies, 5 runs (48 atoms, 18 k-points): from 43 s (bands at 5 k-points) to 2.0 min (bands at 23 k-points) on 16 vCPUs, summing to 6.5 min.", "Gaussian-process model of a hybrid's correction to the bands, 3 runs: 1 to 2 s each on 4 vCPUs (AMD EPYC), summing to 4 s.", "HSE06+SOC single point with band energies, 5 runs (48 atoms, 8 k-points, light settings): from 9.6 min to 23 min (both of those: bands at 6 k-points) on 8 vCPUs, summing to 92 min.", "r²SCAN+SOC single point with band energies, 6 runs (48 atoms, 18 k-points, bands at 40 k-points): 2.1 to 14 min each on 16 vCPUs (Intel Xeon), summing to 37 min.", "BoltzTraP2, band interpolation and Boltzmann transport, 3 runs (48 atoms, 50 bands): from 21 s (139 irreducible k-points) to 33 s (271 irreducible k-points) on 4 vCPUs (AMD EPYC), summing to 84 s.", "Together these used 24 vCPU-hours."]}}